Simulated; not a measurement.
{"formula": "Ba2P", "space_group": "Pnnm", "property": "plasma frequency and Fermi velocity", "method": {"name": "r²SCAN+rVV10", "program": "The DFT code and BoltzTraP2 26.3.1", "known_error": "In our tests on 28 metals, its plasma frequencies missed the measured ones by 13% in the median and were mostly too high, most of all in the magnets Fe and FeSn, at 1.7 and 2.6 times the measured."}, "notes": ["BoltzTraP2 interpolated the bands from 4205 irreducible k-points. The sums over the Fermi surface are at 300 K, without spin–orbit coupling. The plasma frequency is Drude's, unscreened. All electrons are taken to have one mean free path λ, which isn't calculated. Correlations that make electrons heavier are left out.", "These are the figures of the magnetic order that is given, and can change much with that order."], "caution": "Some of these results are doubtful; see the notes after them.", "values": {"plasma_frequency_eV": 0.43, "rms_fermi_velocity_1e5_m_per_s": 2.3, "resistivity_times_mean_free_path_1e-16_ohm_m2": 688, "lowest_plasma_frequency_eV": 0.2, "highest_plasma_frequency_eV": 0.68, "resistivity_times_mean_free_path_along_best_axis_1e-16_ohm_m2": 301, "resistivity_times_mean_free_path_along_worst_axis_1e-16_ohm_m2": null}, "structure": {"cell": {"a": 7.614, "b": 7.625, "c": 4.691}, "sites": [["Ba", "4g", 0.2817, 0.3179, 0], ["P", "2a", 0, 0, 0]], "relaxed_in": "r²SCAN+rVV10", "starting_structure": "a calculated one from the Alexandria database"}, "ground_state": {"method": "r²SCAN+rVV10", "program": "dft", "energy_above_hull_meV_per_atom": 53, "magnetic_order": "antiferromagnetic"}, "notes_on_the_results": {"notes": ["The plasma frequency is 0.68 eV along c, 0.21 along a and 0.20 along b, with a root mean square of 0.43. On their own k-mesh, these sums have 0.060 states per eV and atom at the Fermi level.", "The resistivity times λ is 301 × 10⁻¹⁶ Ω m² along c, 1900 along a and 1900 along b, with a harmonic mean of 688. A product of over 999 isn't given as a value, since it is only rough, and the k-mesh's noise can make it far too low.", "In this method it has few carriers, whose number rests on a slight overlap of the bands, so these figures are only rough.", "The remaining notes are on the crystal's structure and ground state.", "Each spin is spread over several atoms or lies between them. The spin density's absolute value adds up to 0.71 μB per formula unit, and the moments within atomic spheres, without their signs, to 0.02. The state that counts as parallel spins has a net moment of 0.86 μB per formula unit. DFT often gives a metal weak moments that the real one lacks, so this one's may not be real.", "The ground state's bands, in r²SCAN+rVV10, touch or overlap only slightly, and that functional can close a real gap.", "Another opposed order of its spins, which wasn't relaxed, may lie as low, and would have somewhat different moments and bands."]}, "run_times": {"this_property": ["r²SCAN+rVV10 single point with band energies, 6 runs (6 atoms, 320 k-points, spin-polarised): from 59 s (bands at 210 k-points) to 3.3 min (bands at 320 k-points) on 4 vCPUs (Intel Xeon), summing to 13 min.", "r²SCAN+rVV10 single point with band energies, 5 runs (6 atoms, 320 k-points, spin-polarised): from 31 s (bands at 574 k-points) to 2.3 min (bands at 1,402 k-points) on 16 vCPUs, summing to 6.8 min.", "BoltzTraP2, band interpolation and Boltzmann transport, 4 runs (6 atoms, 6 bands): from 2 s (91 irreducible k-points) to 15 s (1,534 irreducible k-points) on 4 vCPUs, summing to 24 s.", "BoltzTraP2, band interpolation and Boltzmann transport (6 atoms, 6 bands, 4,205 irreducible k-points): 38 s on 32 vCPUs (AMD EPYC).", "Together these used 3.1 vCPU-hours."]}}